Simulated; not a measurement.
{"formula": "InAs", "space_group": "F-43m", "property": "a dopant's or impurity's charge states, levels and formation energy", "of": {"defect": "Ti on In's site"}, "series": ["Guests on In's site in InAs (F-43m)", "Ti on In's site in different crystals"], "results": {"r²SCAN+rVV10": {"method": {"name": "r²SCAN+rVV10 supercell at one k-point, searched from several starting structures in PBEsol, corrected for its size, and set against HSE06's band edges, with the energies of the states that are stable or nearly so from a larger supercell of 128 atoms at four k-points", "program": "VASP 6.6.1 for the supercells and the alignment of the band edges, and our DFT code for the host's permittivities, gap in HSE06 and competing phases, with our own scripts for the search, the relaxations and the size correction", "known_error": "As it's run here, against 45 measured levels of 3d metals on a site (19 in Si or Ge), this method was 0.21 eV off on average, or 17% of the gap (101% at worst), and mostly too high, where guessing mid-gap is 24% off. Any that it didn't find in the gap (8) count as at its edge. That missed our pass mark, since it often mistook the change from one guest to another. As it's run here, 30 levels of 3d metals were 0.19 eV from measured ones on average, or 22% of their mean depth, and mostly too high. Any that it didn't find in the gap (1) count as at its edge. For impurities of all sorts it missed our pass mark in Ge, since it lacked over a fifth of the levels and it often mistook the change from one guest to another: 29 levels were 24% of the gap off on average, and mostly too high. The tests of the method as it's run here weren't blind: the calculation, and our rules for which values count, were refined after results on those cases had been seen, though nothing was fitted to them. With earlier builds and no larger supercell, a blind test passed our mark on 28 levels of Ti to Cu, nearly all in tetrahedral semiconductors, whose depths were 0.18 eV from measured ones on average (21% of the mean depth), though both in gaps of over 3.5 eV were 0.8 eV too high. Formation energies were checked only for 8 interstitial 3d metals in Si, and were 0.43 eV (16%) from measured ones on average, and mostly too low.", "formation_energies": "They are VASP's, all lowered by 0.01 eV, which is our DFT code's difference from it on single points at a charge of +1, each with its own elements. That is because VASP's PAW files here are lighter."}, "values": {"host_band_gap_in_HSE06_eV": 0.43, "stable_charges": [1, 0], "transition_levels": [{"charges": "+1/0", "rests_on": "a hydrogen-like model with r²SCAN's band mass", "above_valence_band_eV": 0.42, "below_conduction_band_eV": 0.0, "kind": "shallow donor"}], "formation_energy_with_fermi_level_at_valence_band_top_eV": {"+1": 1.0, "0": 1.43}, "formation_energy_with_fermi_level_in_mid_gap_eV": 1.22, "growth_for_these_energies": {"favours_the_defect": "most", "chemical_potentials_from_elements_at_0_K_eV": {"Ti": -1.46, "In": 0.0}, "in_equilibrium_with": ["solid TiAs from the Materials Project"]}}, "bader_charges": {"method": "Bader's partition of r²SCAN+rVV10's density in our DFT code, on VASP's structures and spins, in units of e. They are usually much smaller than formal charges.", "by_the_cell's_charge": {"+1": {"guest": 1.56, "atom_that_it_replaces": 0.84, "nearest_neighbours": [{"element": "As", "count": 4, "mean_charge": -0.98, "in_the_perfect_crystal": -0.84}]}}}, "second_code": {"method": "Our DFT code repeated the stable states in r²SCAN+rVV10 as single points on VASP's structures and spins, with its own PAW files and its own energies of the elements. It then searched each for a lower electronic state, with the spin free and the atoms held. The structures, the band edges, any change in a larger supercell and any hydrogen-like estimate are taken from the first calculation, so those aren't checked.", "formation_energy_from_the_elements_in_mid_gap": {"VASP_eV": -0.23, "dft_eV": -0.24, "difference_as_percent": -6.1}, "search_by_charge": {"+1": "It found no state more than 0.05 eV lower."}}}, "HSE06": {"method": {"name": "HSE06 supercell at one k-point, with the atoms relaxed from where r²SCAN+rVV10 left them after a search in PBEsol, and corrected for its size, with r²SCAN+rVV10's changes of energy in a larger supercell of 128 atoms at four k-points", "program": "Our DFT code, after the semilocal runs in VASP 6.6.1, with our own scripts for the search, the relaxations and the size correction", "known_error": "As it's run here, against 45 measured levels of 3d metals on a site (19 in Si or Ge), this method was 0.18 eV off on average, or 16% of the gap (101% at worst), where guessing mid-gap is 24% off. Any that it didn't find in the gap (7) count as at its edge. That missed our pass mark, since it often mistook the change from one guest to another. As it's run here, 30 levels of 3d metals were 0.18 eV from measured ones on average, or 21% of their mean depth. Any that it didn't find in the gap (5) count as at its edge. For impurities of all sorts it missed our pass mark in Ge, since it lacked over a fifth of the levels and it often mistook the change from one guest to another: 30 levels were 24% of the gap off on average, and mostly too high. The tests of the method as it's run here weren't blind: the calculation, and our rules for which values count, were refined after results on those cases had been seen, though nothing was fitted to them."}, "values": {"host_band_gap_eV": 0.43, "stable_charges": [1, 0], "transition_levels": [{"charges": "+1/0", "above_valence_band_eV": 0.29, "below_conduction_band_eV": 0.13}]}}, "DD-RSH-CAM": {"method": {"name": "DD-RSH-CAM supercell at one k-point, with the atoms relaxed from where r²SCAN+rVV10 left them after a search in PBEsol, and corrected for its size, with r²SCAN+rVV10's changes of energy in a larger supercell of 128 atoms at four k-points", "program": "Our DFT code, after the semilocal runs in VASP 6.6.1, with our own scripts for the search, the relaxations and the size correction", "known_error": "As it's run here, against 42 measured levels of 3d metals on a site (19 in Si or Ge), this method was 0.23 eV off on average, or 19% of the gap (89% at worst), where guessing mid-gap is 24% off. Any that it didn't find in the gap (7) count as at its edge. That missed our pass mark, since it often mistook the change from one guest to another. It gave no value for 3 more. As it's run here, 27 levels of 3d metals were 0.44 eV from measured ones on average, or 51% of their mean depth. We count that as a miss. Any that it didn't find in the gap (7) count as at its edge. It gave no value for 3 more, which may be the harder ones. For impurities of all sorts it missed our pass mark in Ge, since it lacked over a fifth of the levels and it often mistook the change from one guest to another: 30 levels were 23% of the gap off on average, and mostly too high. The tests of the method as it's run here weren't blind: the calculation, and our rules for which values count, were refined after results on those cases had been seen, though nothing was fitted to them."}, "values": {"host_band_gap_eV": 0.53, "stable_charges": [1, 0], "transition_levels": [{"charges": "+1/0", "above_valence_band_eV": 0.12, "below_conduction_band_eV": 0.41}]}}}, "agreement": "The functionals r²SCAN+rVV10, HSE06 and DD-RSH-CAM agree that this defect can turn positive (a donor level), and that it is stable at a charge of +1 and 0. A level counts here however deep it is, and needn't dope the crystal. The one level that can be compared is (+1/0): r²SCAN+rVV10, HSE06 and DD-RSH-CAM put it 98%, 67% and 23% of the way up their gaps, and differ by 75% of the gap. In r²SCAN+rVV10 it is taken as shallow, with a hydrogen-like model's depth. These results aren't independent: the hybrids start from r²SCAN+rVV10's structures and spins, or from each other's, and try no other charge, and r²SCAN+rVV10 takes HSE06's band edges.", "formation_energy_from_the_elements_in_mid_gap": {"about": "The guest comes from its element at 0 K, and any atom that it replaces returns to its own, so no compound limits their chemical potentials. The Fermi level is in the middle of HSE06's gap, and each method has its own lowest charge there. The elements have r²SCAN's structures and magnetic orders in each method, but for weak moments and moves worth under 0.05 eV, and any change that r²SCAN found in a larger supercell is added in each. Unless it's noted otherwise, the r²SCAN and rev-vdW-DF2 values are VASP's, shifted by our DFT code's difference from it on single points in r²SCAN. The HSE06 value comes from the same code and supercells as its levels, with no dispersion forces. The rev-vdW-DF2 value comes from single points in VASP on r²SCAN's structures and spins, at each charge within 0.5 eV of the lowest in r²SCAN. HSE06's and rev-vdW-DF2's formation energies haven't been checked against measurements. HSE06's value rests on elemental Ti, and a hybrid is poorly suited to a metal with partly filled d bands.", "r²SCAN+rVV10": {"program": "VASP, shifted towards our DFT code", "charge": 1, "energy_eV": -0.24}, "HSE06": {"program": "our DFT code", "charge": 1, "energy_eV": -0.2, "by_charge_with_fermi_level_at_valence_band_top_eV": {"+1": -0.41, "0": -0.12}}, "rev-vdW-DF2": {"program": "VASP, shifted towards our DFT code", "charge": 1, "energy_eV": -0.37}, "agreement": {"on_the_sign": "they agree", "spread_eV": 0.17, "spread_as_percent_of_the_mean_size": 63}}, "explaining_quantities": {"about": "These are for the first supercell, and the charges that came out stable, except those whose energy is only an estimate. Each functional relaxes from the last one's structure, and stops once it's predicted to gain under 8 meV more (16 in r²SCAN, after its first step), so distances may be a few hundredths of an Å off its own minimum, or still the last one's. One k-point can split bonds that should be equal, by as much as 6% for a soft centre in a narrow gap, and so a splitting of that size doesn't show a real distortion. A guest's move off its site may be false too. Orbitals are Kohn–Sham ones at the supercell's one k-point, which misses the band edges, and count from that functional's own valence-band top with no correction for the cell's charge, so they aren't transition levels. The nearest atoms needn't all be bonded.", "host_band_edges_on_r²SCAN+rVV10's_structure_with_the_mean_potentials_aligned": {"r²SCAN+rVV10": {"valence_band_top_eV": 0.0, "conduction_band_bottom_eV": 0.13}, "HSE06": {"valence_band_top_eV": -0.16, "conduction_band_bottom_eV": 0.26}}, "host_static_permittivity_in_HSE06_principal_values": [14.7, 14.7, 14.7], "r²SCAN+rVV10": {"moments_and_shares": "within VASP's atomic spheres", "nearest_atoms_of_the_replaced_atom_Å": {"As": [2.63, 2.63, 2.64, 2.64]}, "by_charge": {"+1": {"nearest_atoms_Å": {"As": [2.49, 2.49, 2.51, 2.51]}, "guest_off_its_site_Å": 0.07, "largest_move_of_a_host_atom_Å": 0.19, "the_cell's_moment_μB": 0, "highest_filled_orbital": {"eV": -0.21, "percent_on_the_guest": 5}, "lowest_empty_orbital": {"eV": 0.76, "percent_on_the_guest": 77}}}}, "HSE06": {"moments_and_shares": "Hirshfeld's and Voronoi's, in our DFT code", "nearest_atoms_of_the_replaced_atom_Å": {"As": [2.63, 2.63, 2.64, 2.64]}, "by_charge": {"+1": {"no_atom_moved_in_this_functional": true, "nearest_atoms_Å": {"As": [2.49, 2.49, 2.51, 2.51]}, "guest_off_its_site_Å": 0.07, "largest_move_of_a_host_atom_Å": 0.19, "the_cell's_moment_μB": 0, "highest_filled_orbital": {"eV": -0.28, "percent_on_the_guest": 3}, "lowest_empty_orbital": {"eV": 1.29, "percent_on_the_guest": 59}}, "0": {"nearest_atoms_Å": {"As": [2.55, 2.55, 2.56, 2.56]}, "guest_off_its_site_Å": 0.08, "largest_move_of_a_host_atom_Å": 0.13, "the_cell's_moment_μB": 1, "moment_on_the_guest_μB": 0.95, "highest_filled_orbital": {"eV": -0.22, "percent_on_the_guest": 2}, "lowest_empty_orbital": {"eV": 1.62, "percent_on_the_guest": 60}}}}, "DD-RSH-CAM": {"moments_and_shares": "Hirshfeld's and Voronoi's, in our DFT code", "nearest_atoms_of_the_replaced_atom_Å": {"As": [2.63, 2.63, 2.64, 2.64]}, "by_charge": {"+1": {"no_atom_moved_in_this_functional": true, "nearest_atoms_Å": {"As": [2.49, 2.49, 2.51, 2.51]}, "guest_off_its_site_Å": 0.07, "largest_move_of_a_host_atom_Å": 0.19, "the_cell's_moment_μB": 0, "highest_filled_orbital": {"eV": -0.26, "percent_on_the_guest": 3}, "lowest_empty_orbital": {"eV": 1.46, "percent_on_the_guest": 50}}, "0": {"nearest_atoms_Å": {"As": [2.55, 2.55, 2.56, 2.56]}, "guest_off_its_site_Å": 0.09, "largest_move_of_a_host_atom_Å": 0.14, "the_cell's_moment_μB": 1, "moment_on_the_guest_μB": 0.97, "highest_filled_orbital": {"eV": -0.21, "percent_on_the_guest": 2}, "lowest_empty_orbital": {"eV": 1.78, "percent_on_the_guest": 54}}}}}, "structure": {"host": {"relaxed_in": "r²SCAN+rVV10", "relaxed_by": "our DFT code", "cell": {"a": 6.082}, "sites": [["In", "4a", 0, 0, 0], ["As", "4c", 0.25, 0.25, 0.25]], "starting_structure": "a measured one from the Crystallography Open Database"}, "defect_in_r²SCAN+rVV10": {"supercell_vectors_Å": [[9.123, 0.0, -9.123], [0.0, 9.123, -9.123], [9.123, 9.123, 0.0]], "the_16_nearest_atoms_from_the_guest_by_charge_Å": {"+1": [["As", 1.41, 1.5, 1.41], ["As", -1.41, 1.51, -1.4], ["As", -1.47, -1.39, 1.48], ["As", 1.49, -1.39, -1.46], ["In", -3.04, -2.97, -0.01], ["In", 0.0, -2.98, -3.04], ["In", 3.06, -2.97, 0.03], ["In", 0.03, -2.97, 3.06], ["In", -3.02, 0.08, -3.03], ["In", 3.04, 0.08, 3.04], ["In", 3.06, 0.11, -3.04], ["In", -3.04, 0.1, 3.06], ["In", 0.03, 3.11, -3.02], ["In", -3.03, 3.11, 0.04], ["In", -0.02, 3.11, 3.04], ["In", 3.04, 3.11, -0.02]]}}}, "notes": {"on all the methods": ["Charges from +1 to −3 were calculated, in a supercell of 54 atoms whose images lie 12.9 Å apart. There, at one mean-value k-point, away from Γ, VASP relaxed 27 defect structures with PBEsol, and then, with r²SCAN+rVV10, the best at each charge that the defect held. A relaxation stops, often at its first step in the second functional, once it is predicted to gain under 4 meV more in the first or 8 meV in the second (16 after its first step), and that gain is counted. One that runs out of steps may have up to 50 meV left. The size correction (after Kumagai and Oba) uses a static permittivity of 14.7, from our DFT code's perturbation theory with HSE06. Of the structures in PBEsol, 8 began from random distortions, at charges of +1 and 0. Where PBEsol left other forms near the best there, the lowest few were relaxed in r²SCAN+rVV10 too. That stage found no clearly lower state that is counted.", "Only the nearest neighbours are listed, so longer bonds may be left out.", "Every value leaves out spin–orbit coupling, which in r²SCAN+rVV10 narrows the host's gap by 0.11 eV (80%).", "The host was relaxed with its symmetry kept. On a coarser k-mesh that both codes took, VASP's gap with the supercell's PAW files differs from our DFT code's in HSE06 by −0.006 eV (−1.5%), and in DD-RSH-CAM by −0.042 eV (−7.8%). The conduction-band bottom is set by our DFT code's gap, so depths below it from VASP's cells would change by as much against VASP's own.", "DD-RSH-CAM's share of exact exchange comes from the electronic permittivity in HSE06, since r²SCAN nearly closes the gap, and wasn't made self-consistent. Fitted to the screening in the random-phase approximation on r²SCAN's bands, its inverse range is 1.17 Å⁻¹.", "Spin–orbit coupling closes the host's gap in r²SCAN, or nearly does, and may invert its bands, so that gap's change may understate how far the edges move.", "The search can still miss a lower structure. In 91 settled defects of a random sample, twelve further random starting structures at each charge that they held lowered the least energy at some Fermi level by over 0.1 eV in 11, in r²SCAN's first supercell. The median of those falls was 0.4 eV (17% of the gap), and the largest 1.9 eV. Counting unstable charges too, 27 of 424 states fell by over 0.1 eV. This record's values include no such further random structures.", "To scale any error here, 0.1 eV is 23% of this crystal's gap in HSE06. The tests and other runs of ours that the methods' notes cite mostly used earlier builds of the programs."], "on r²SCAN+rVV10": ["Aligned by the mean electrostatic potential, HSE06's valence-band top lies 0.16 eV below r²SCAN+rVV10's, and its conduction-band bottom 0.14 eV above r²SCAN+rVV10's, whose gap is 0.13 eV with the supercell's settings. Unless it is said below, a deep level stays put while those edges move, so its depth changes by that edge's shift.", "With r²SCAN+rVV10, VASP also relaxed the states that are stable or nearly so in a larger supercell, of 128 atoms whose images lie 17.2 Å apart, and corrected them likewise. That changed their energies by 0.00 eV at +1 and +0.01 eV at 0. In that cell they and the perfect crystal were last relaxed with four k-points in place of one, which by itself changed their energies by up to 0.02 eV. The results include those changes, while the structures are the first cell's. Any other charge takes the change of the nearest one that was repeated. Counting from the valence-band top, the first cell alone gave (+1/0) shallow, under 0.01 eV from the conduction-band bottom by a hydrogen-like model.", "The level (+1/0) is shallow: no deeper state of its electron was found by a search that began in PBEsol, and a hydrogen-like model with a calculated band mass of 0.046 free-electron masses binds it by under 0.01 eV.", "At a charge of +1, it has 4 As at 2.50 Å, where In had 4 As at 2.63 Å.", "Where Ti has a partly filled d or f shell, its levels are less sure, since r²SCAN misplaces such a shell.", "With the Fermi level at the valence-band top, the formation energy is 2.76 eV at a charge of −1. By these runs that charge is never stable, and in a larger cell the defect may not keep it.", "The chemical potentials rest on energies at 0 K in r²SCAN+rVV10, by our DFT code, of the elements, the host and any competing phases, each relaxed within its symmetry and searched for lower magnetic states in small cells. Those phases were picked from lists of known and predicted crystals by earlier calculations and learned potentials' estimates, so one may have been missed. Unmeasured cells that seem to be only the host with a little of the guest weren't counted.", "The formation energy depends only on the difference between the two chemical potentials, and other pairs may give the same.", "With so narrow a gap in r²SCAN the bands are far from parabolic, so the band mass is rough, and so is a shallow level's depth."], "on HSE06": ["Our DFT code then relaxed the perfect cell and three of the defect's structures in HSE06, on the same lattice but without dispersion forces. The perfect cell's atoms hardly moved. The valence-band top is the perfect cell's highest level, moved by HSE06's step from its k-point to the true top, and the gap of 0.4 eV is HSE06's by our DFT code.", "At each structure's end our DFT code searched for a lower electronic state, with the net spin free. The atoms were held in that search, so it can miss a state that is lower only once they have moved. For the states that count it found none more than 0.03 eV lower.", "With r²SCAN+rVV10, VASP also relaxed the states that are stable or nearly so in a larger supercell, of 128 atoms whose images lie 17.2 Å apart, and corrected them likewise. That changed their energies by 0.00 eV at +1 and +0.01 eV at 0. In that cell they and the perfect crystal were last relaxed with four k-points in place of one, which by itself changed their energies by up to 0.02 eV. HSE06 wasn't run in that cell, and its energies at those charges are given the same changes. Any other charge takes the change of the nearest one that was repeated.", "As the Fermi level rises through the gap, the defect's charge goes from +1 to 0. (+1/0) lies 0.29 eV above the valence-band top and 0.13 eV below the conduction-band bottom. No negative state was found to be stable in the gap.", "Counting from the valence-band top, the study from r²SCAN+rVV10's energies, in the same gap, has (+1/0) shallow, under 0.01 eV from the conduction-band bottom by a hydrogen-like model.", "At a charge of +1, it has 4 As at 2.50 Å, where In had 4 As at 2.63 Å. At a charge of 0, with one unpaired electron and 91% of the atoms' spin on one Ti, it has 4 As at 2.55 Å, where In had 4 As at 2.63 Å.", "The defect's own relaxation in HSE06 gained 0.00 eV at +1, 0.01 eV at 0 and 0.02 eV at −1.", "Where Ti has a partly filled d or f shell, its levels are less sure, since its starting structures and spins come from semilocal functionals, and a hybrid too can misplace such a shell."], "on DD-RSH-CAM": ["Our DFT code then relaxed the perfect cell and three of the defect's structures in DD-RSH-CAM, on the same lattice but without dispersion forces. The perfect cell's atoms hardly moved. The valence-band top is the perfect cell's highest level, moved by DD-RSH-CAM's step from its k-point to the true top, and the gap of 0.5 eV is DD-RSH-CAM's by our DFT code. DD-RSH-CAM's share of exact exchange falls from 100% at short range to 8% at long range, which is the inverse of the crystal's electronic permittivity, and is half way between at 0.4 Å.", "At each structure's end our DFT code searched for a lower electronic state, with the net spin free. The atoms were held in that search, so it can miss a state that is lower only once they have moved. For the states that count it found none more than 0.03 eV lower.", "With r²SCAN+rVV10, VASP also relaxed the states that are stable or nearly so in a larger supercell, of 128 atoms whose images lie 17.2 Å apart, and corrected them likewise. That changed their energies by 0.00 eV at +1 and +0.01 eV at 0. In that cell they and the perfect crystal were last relaxed with four k-points in place of one, which by itself changed their energies by up to 0.02 eV. DD-RSH-CAM wasn't run in that cell, and its energies at those charges are given the same changes. Any other charge takes the change of the nearest one that was repeated.", "As the Fermi level rises through the gap, the defect's charge goes from +1 to 0. (+1/0) lies 0.12 eV above the valence-band top and 0.41 eV below the conduction-band bottom. No negative state was found to be stable in the gap.", "Counting from the valence-band top, the study from r²SCAN+rVV10's energies, in HSE06's gap of 0.4 eV, has (+1/0) shallow, under 0.01 eV from the conduction-band bottom by a hydrogen-like model.", "At a charge of +1, it has 4 As at 2.50 Å, where In had 4 As at 2.63 Å. At a charge of 0, with one unpaired electron and 93% of the atoms' spin on one Ti, it has 4 As at 2.56 Å, where In had 4 As at 2.63 Å.", "The defect's own relaxation in DD-RSH-CAM gained 0.00 eV at +1, 0.01 eV at 0 and 0.04 eV at −1.", "Where Ti has a partly filled d or f shell, its levels are less sure, since its starting structures and spins come from semilocal functionals, and a hybrid too can misplace such a shell."]}, "run_times": ["HSE06 single point, with a search for lower states, in our DFT code (54 atoms): 222 s on 8 vCPUs (AMD EPYC).", "HSE06 relaxation, with a search for lower states, in our DFT code, 4 runs (54 atoms): 117 to 2,471 s each on 8 vCPUs (AMD EPYC, Intel Xeon).", "HSE06 band edges of the host in our DFT code (2 atoms): 5 s on 16 vCPUs (AMD EPYC).", "DD-RSH-CAM single point, with a search for lower states, in our DFT code (54 atoms): 244 s on 8 vCPUs (AMD EPYC).", "DD-RSH-CAM relaxation, with a search for lower states, in our DFT code, 4 runs (54 atoms): 112 to 2,702 s each on 8 vCPUs (AMD EPYC, Intel Xeon).", "DD-RSH-CAM band edges of the host in our DFT code (2 atoms): 6 s on 16 vCPUs (AMD EPYC).", "HSE06 single point of a reference in our DFT code, 2 runs (1 to 2 atoms): 15 to 21 s each on 8 vCPUs (AMD EPYC).", "r²SCAN+rVV10 single point, with a search for lower states, in our DFT code, 2 runs (54 atoms): 44 to 90 s each on 8 vCPUs (AMD EPYC).", "r²SCAN+rVV10 single point of a reference in our DFT code, 2 runs (1 to 2 atoms): 3 to 9 s each on 8 vCPUs (AMD EPYC)."]}